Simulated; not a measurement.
{"formula": "LaSiBO5", "space_group": "P3_1", "property": "elastic stiffness", "method": {"name": "r²SCAN, from the stresses under strains of about 1% with the atoms relaxed, at 0 K", "program": "dft", "known_error": "In our tests of r²SCAN on semiconductors and insulators without moments, the bulk modulus was typically 6% from the measured one (167 crystals), and the shear modulus 4%, mostly too high (57)."}, "notes": ["The constants are the independent ones, in Voigt's notation, with x along a and y in the plane of a and b.", "The first three moduli are a polycrystal's, as Hill's means of Reuss's and Voigt's bounds, and they give the sound speeds and the Debye temperature. The hydrostatic bulk modulus is a single crystal's, in the limit of zero pressure. The minimum conductivity is Cahill's estimate of what vibrations alone would carry in the same solid fully disordered, at high temperature, and isn't the crystal's.", "An elastically stable crystal can still have unstable vibrations.", "The remaining notes are on the crystal's structure and ground state.", "The gap in r²SCAN is typically 20 to 30% too narrow, by our tests."], "values": {"bulk_modulus_GPa": 148, "shear_modulus_GPa": 68.3, "young_modulus_GPa": 178, "poisson_ratio": 0.3, "elastically_stable": true, "elastic_constants_GPa": {"C11": 222, "C12": 76.4, "C13": 123, "C33": 274, "C44": 70.2, "C14": -3.8, "C15": -2.6}, "density_g_per_cm3": 4.64, "hydrostatic_bulk_modulus_GPa": 145, "bulk_modulus_bounds_GPa": [145, 152], "shear_modulus_bounds_GPa": [67.6, 69.0], "universal_anisotropy_index": 0.14, "bulk_over_shear_modulus": 2.17, "young_moduli_along_x_y_z_GPa": [163, 163, 172], "linear_compressibilities_along_x_y_z_per_TPa": [2.94, 2.94, 1.01], "longitudinal_sound_speed_km_per_s": 7.19, "transverse_sound_speed_km_per_s": 3.84, "mean_sound_speed_km_per_s": 4.29, "debye_temperature_K": 565, "minimum_lattice_thermal_conductivity_W_per_m_K": 1.6}, "structure": {"cell": {"a": 6.89, "c": 6.738}, "sites": [["La", "3a", -0.0008, 0.4094, 0], ["Si", "3a", 0.4155, 0.002, 0.1683], ["B", "3a", 0.0122, 0.8989, 0.979], ["O", "3a", 0.0524, 0.0011, 0.7851], ["O", "3a", 0.1348, 0.6068, 0.6611], ["O", "3a", 0.1532, 0.3465, 0.361], ["O", "3a", 0.3324, 0.1414, 0.3136], ["O", "3a", 0.5458, 0.3987, 0.6716]], "relaxed_in": "r²SCAN", "starting_structure": "a calculated one from the Materials Project"}, "ground_state": {"method": "r²SCAN", "program": "dft", "energy_above_hull_meV_per_atom": 0, "magnetic_order": "none"}, "run_times": {"this_property": ["r²SCAN relaxation in a fixed cell for the elastic constants, 5 runs (24 atoms, 81 k-points): from 10 s (1 step) to 46 s (6 steps) on 16 vCPUs (AMD EPYC), summing to 2.8 min."]}}